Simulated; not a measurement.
{"formula": "Pt4B", "space_group": "R-3m", "property": "surface energy and work function", "of": {"face": "(0 0 0 1)", "termination": "2 Pt, with B at 1.42 Å beneath it as cut"}, "method": {"name": "r²SCAN on a slab", "program": "dft", "known_error": "In our r²SCAN tests, work functions were 0.2 eV too low on average and up to 0.7 (37 faces of 16 crystals), and five elements' mean surface energies within 21% of measurement; compounds' are untested."}, "notes": ["The surface stress is rough: in our test on one face of a metal, it went from 0.8 to 1.9 N/m with the mesh and the thickness.", "The cut breaks 44.9 Pt–Pt (2.90 to 2.94 Å) bonds per nm², for the two new faces together.", "The slab is bare and stoichiometric. A learned potential (PET-OMat) chose its cut and starting positions, from which r²SCAN relaxed it. A reconstruction may have been missed, and no other thickness was tried.", "The values leave out spin–orbit coupling."], "structure": {"cell": {"a": 5.558, "c": 15.843}, "sites": [["Pt", "6c", 0, 0, 0.0873], ["Pt", "18h", 0.1663, 0.8337, 0.2427], ["B", "6c", 0, 0, 0.3344]], "relaxed_in": "r²SCAN", "starting_structure": "a guess, made by putting other elements into another crystal's structure, and relaxing or resizing it with learned potentials", "slab": {"atoms": 30, "thickness_A": 15.8, "surface_cell": {"a": 5.56, "b": 5.56, "gamma": 120.0}}}, "values": {"surface_energy_J_per_m2": 1.36, "work_function_eV": 5.51, "tensile_surface_stress_averaged_over_directions_N_per_m": 5.3, "outer_atoms_move_out_from_slab_middle_A": {"Pt": 0.05}}, "ground_state": {"method": "r²SCAN", "program": "dft", "energy_above_hull_meV_per_atom": 25, "magnetic_order": "none"}, "notes_on_the_results": {"notes": ["The remaining notes are on the crystal's structure and ground state.", "Another structure of this formula, one from our own calculations in space group Pmma, lies 8 meV per atom below the crystal."]}, "run_times": {"this_property": ["The learned potential PET-OMat, first guess at the structure, which DFT may not use (10 atoms): 8 s on 4 vCPUs (Intel Xeon).", "The learned potential PET-OMat, screening and relaxations of candidate slabs, 3 runs (at most 112 atoms): from 52 s (1 face) to 3.5 min (13 faces) on 16 vCPUs (AMD EPYC), summing to 6.4 min.", "r²SCAN relaxation in a fixed cell, 3 runs (30 atoms, cell with vacuum, 5 steps): from 20 s (49 k-points) to 31 s (42 k-points) on 16 vCPUs (AMD EPYC), summing to 82 s.", "r²SCAN single point, 6 runs: from 18 s (30 atoms, 100 k-points, cell with vacuum) to 41 s (30 atoms, 90 k-points, cell with vacuum) on 16 vCPUs (AMD EPYC), summing to 3.2 min.", "Together these used 2.9 vCPU-hours.", "These runs were for 3 cuts of its faces together."]}}